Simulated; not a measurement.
{"formula": "Zn3TeSe2", "space_group": "Cc", "property": "point defect", "of": {"defect": "N on Te's site"}, "method": {"name": "HSE06 supercell at one k-point, with the atoms held where r²SCAN+rVV10 left them after a search in PBEsol, and corrected for its size", "program": "VASP 6.6.1, with our DFT code for the band gap and the permittivities, and pydefect 0.10.1 for the correction", "known_error": "Only two deep acceptors' levels were checked, which were 0.06 and 0.13 eV deeper than measured."}, "notes": ["Charges from +1 to −1 were calculated, in a supercell of 48 atoms whose images lie 10.8 Å apart. There, at one mean-value k-point, away from Γ, VASP relaxed eight defect structures with PBEsol, and then, with r²SCAN+rVV10, the best at each charge that the defect held. A relaxation stops, often at its first step in the second functional, once it is predicted to gain under 4 meV more in the first or 8 meV in the second, and that gain is counted. One that runs out of steps may have up to 50 meV left. The size correction (after Kumagai and Oba) uses a static permittivity of 9.8.", "Only the nearest neighbours are listed, so longer bonds may be left out.", "A shallow level's depth isn't the hybrid's own, since the model takes its mass and permittivity from the study in r²SCAN.", "The remaining notes are on the crystal's structure and ground state.", "The gap in r²SCAN+rVV10 is typically 20 to 30% too narrow, by our tests.", "With spin–orbit coupling a gap in r²SCAN+rVV10 is usually too narrow, so it needn't be nearer the real one than the gap without."], "caution": "Some of these results are doubtful; see the notes after them.", "values": {"host_band_gap_eV": 2.27, "stable_charges": [0, -1], "transition_levels": [{"charges": "0/-1", "above_valence_band_eV": 0.06, "below_conduction_band_eV": 2.21, "kind": "shallow acceptor"}]}, "structure": {"cell": {"a": 7.088, "b": 12.278, "c": 7.086, "beta": 109.43}, "sites": [["Zn", "4a", 0, 0.0824, 0], ["Zn", "4a", 0.0215, 0.2409, 0.5016], ["Zn", "4a", 0.0264, 0.4066, 0.0202], ["Te", "4a", 0.3911, 0.0853, 0.1315], ["Se", "4a", 0.39, 0.2541, 0.6326], ["Se", "4a", 0.3912, 0.4172, 0.1319]], "relaxed_in": "r²SCAN+rVV10", "starting_structure": "a calculated one from the Alexandria database"}, "ground_state": {"method": "r²SCAN+rVV10", "program": "our DFT code", "energy_above_hull_meV_per_atom": 14, "magnetic_order": "none"}, "notes_on_the_results": {"notes": ["VASP then ran HSE06 on two of the defect's structures and on the perfect cell, with the atoms held. Those are the states that were stable in r²SCAN or might become so, and the hybrid hasn't tested any other charge. The valence-band top is the perfect cell's highest level, moved by r²SCAN's step from its k-point to the true top, and the gap of 2.3 eV is HSE06's by our DFT code. These values leave out spin–orbit coupling, which narrows the ground state's gap by 0.16 eV.", "As the Fermi level rises through the gap, the defect's charge goes from 0 to −1. (0/−1) is shallow: no deeper state of its hole was found, and a hydrogen-like model with a calculated band mass of 0.41 free-electron masses binds it by roughly 0.058 eV. No positive state was found to be stable in the gap.", "Counting from the valence-band top, the study from r²SCAN+rVV10's energies, in the same gap, has (0/−1) shallow, about 0.058 eV from the valence-band top by a hydrogen-like model.", "At a charge of −1, it has 4 Zn at 1.99 Å, where Te had 4 Zn at 2.61 Å.", "In HSE06 some of the charge is in a band at a charge of 0, so that state is left out.", "These further numbers aren't settled. A state at a charge of 0 isn't counted, since some of the charge is in a band. If it is counted, then by HSE06's own states, at 0 and −1, (0/−1) lies 0.18 eV above the valence-band top. The energy of so spread a hole depends on the cell. At its one k-point, the perfect crystal's highest filled level lies 0.09 eV below the valence-band top, and the hole gains up to 0.11 eV by exchange with itself."]}, "run_times": {"this_property": ["Our DFT code, r²SCAN single point (12 atoms, 36 k-points): 19 s on 4 vCPUs (Intel Xeon Platinum 8259CL).", "Our DFT code, r²SCAN single point (12 atoms, 135 k-points): 13 s on 16 vCPUs (Intel Xeon).", "Our DFT code, r²SCAN single point with band energies (12 atoms, 36 k-points, bands at 64 k-points): 9 s on 16 vCPUs (AMD EPYC).", "Our DFT code, r²SCAN single point with band energies, 2 runs (12 atoms): 10 s (36 k-points, bands at 5 k-points) and 36 s (4×4×4 k-mesh, bands at 4 k-points) on 4 vCPUs.", "Our DFT code, HSE06 single point (12 atoms, 36 k-points): 76 s on 16 vCPUs (AMD EPYC).", "Our DFT code, r²SCAN DFPT Γ-point phonons, permittivity and Born charges with their ground state (12 atoms, 60 k-points, 6×6×6 k-mesh for the density and further k-points of its own for the field's response): 10 s on one H100 GPU.", "pydefect, finite-size charge corrections, 8 runs: 2 to 3 s each on 4 vCPUs (AMD EPYC), summing to 18 s.", "Its runs, timed or not, include those on the perfect crystal, and the semilocal search for the defect's structures."]}}